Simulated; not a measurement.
{"formula": "Ca4Al2(CO3)(OH)12·5H2O", "space_group": "P1", "property": "effective masses", "method": {"name": "r²SCAN+rVV10 without spin–orbit coupling or phonons, as the bare bands' conductivity masses, averaged over each edge's carriers at 300 K", "program": "The DFT code and BoltzTraP2 26.3.1", "known_error": "We have no test on bands as narrow as its holes', whose masses depend strongly on the functional, and whose real carriers often hop as small polarons, while in our tests the electrons' masses of 12 semiconductors were 8% off HSE06's."}, "notes": ["A carrier's mass is the harmonic mean over directions.", "The distance to the next band is the least at one k-point, among the states within 0.1 eV of the edge.", "A density-of-states mass gives the effective density of states at 300 K, and can lie under the conductivity mass where a band isn't parabolic.", "Values are capped at 50 mₑ. A heavier mass is only rough, and the interpolation's noise can make it far too light.", "Coordinates of k are in the reciprocal axes of the conventional cell.", "The remaining notes are on the crystal's structure and ground state.", "The gap in r²SCAN+rVV10 is typically 20 to 30% too narrow, by our tests."], "values": {"electron_mass_mₑ": 0.56, "electron_masses_by_direction_mₑ": {"at 25° from [1−11]": 0.53, "at 12° from [11−1]": 0.54, "at 9° from [1−1−1]": 0.64}, "electron_mass_within_layers_mₑ": 0.54, "electron_density_of_states_mass_mₑ": 0.56, "effective_density_of_conduction_states_at_300_K_per_cm3": 1e+19, "conduction_bottom_at": "Γ", "distance_to_the_next_conduction_band_eV": 1.09, "hole_mass_mₑ": "over 50", "hole_masses_by_direction_mₑ": {"at 4° from [1−10]": "over 50", "at 24° from a": "over 50", "at 5° from the normal to the ab plane": "over 50"}, "hole_mass_within_layers_mₑ": "over 50", "hole_density_of_states_mass_mₑ": 22, "effective_density_of_valence_states_at_300_K_per_cm3": 2.6e+21, "valence_top_at": "zone-boundary point k = (0.5, 0.5, 0.5)", "distance_to_the_next_valence_band_eV": 0.21}, "structure": {"cell": {"a": 5.716, "b": 8.35, "c": 9.65, "alpha": 65.93, "beta": 82.24, "gamma": 81.07}, "sites": [["Ca", "1a", 0, 0, 0], ["Ca", "1a", 0.0386, 0.239, 0.611], ["Ca", "1a", 0.5039, 0.5049, 0.4966], ["Ca", "1a", 0.5454, 0.7385, 0.1036], ["Al", "1a", 0.0262, 0.6182, 0.3017], ["Al", "1a", 0.5173, 0.1233, 0.8056], ["H", "1a", -0.0051, 0.5984, 0.8359], ["H", "1a", 0.0025, 0.6216, 0.5596], ["H", "1a", 0.0545, 0.6339, 0.0329], ["H", "1a", 0.0825, 0.2534, 0.121], ["H", "1a", 0.1911, 0.3427, 0.8411], ["H", "1a", 0.2098, 0.878, 0.2984], ["H", "1a", 0.2428, 0.1244, 0.3372], ["H", "1a", 0.2581, 0.6175, 0.7777], ["H", "1a", 0.312, 0.8334, 0.5721], ["H", "1a", 0.3459, 0.3963, 0.2669], ["H", "1a", 0.361, 0.8599, 0.8031], ["H", "1a", 0.4692, 0.4863, 0.9784], ["H", "1a", 0.5092, 0.1275, 0.2949], ["H", "1a", 0.5431, 0.1322, 0.5371], ["H", "1a", 0.4864, 0.1034, 0.0769], ["H", "1a", 0.5804, 0.7617, 0.6176], ["H", "1a", 0.6811, 0.3903, 0.8], ["H", "1a", 0.7212, 0.4089, 0.0355], ["H", "1a", 0.7095, 0.8374, 0.3437], ["H", "1a", 0.8377, 0.9098, 0.7586], ["H", "1a", 0.849, 0.3566, 0.308], ["H", "1a", 0.8803, 0.147, 0.2315], ["C", "1a", 0.9028, 0.945, 0.5038], ["O", "1a", 0.0891, 0.5498, 0.508], ["O", "1a", 0.1004, 0.006, 0.4983], ["O", "1a", 0.1538, 0.5522, 0.8683], ["O", "1a", 0.1774, 0.8315, 0.2277], ["O", "1a", 0.2075, 0.2311, 0.83], ["O", "1a", 0.3368, 0.5085, 0.2762], ["O", "1a", 0.3587, 0.1808, 0.2499], ["O", "1a", 0.3689, 0.9094, 0.8763], ["O", "1a", 0.4209, 0.7248, 0.6188], ["O", "1a", 0.4538, 0.1919, 0.5977], ["O", "1a", 0.5838, 0.053, 0.0117], ["O", "1a", 0.6257, 0.5186, 0.9755], ["O", "1a", 0.6662, 0.3372, 0.7303], ["O", "1a", 0.7158, 0.733, 0.3225], ["O", "1a", 0.7636, 0.0273, 0.3957], ["O", "1a", 0.8265, 0.0106, 0.7854], ["O", "1a", 0.8462, 0.8053, 0.6168], ["O", "1a", 0.8751, 0.4059, 0.378], ["O", "1a", 0.9253, 0.2227, 0.1223], ["O", "1a", 0.9588, 0.687, 0.0968]], "relaxed_in": "r²SCAN+rVV10", "starting_structure": "a measured one from the Crystallography Open Database"}, "ground_state": {"method": "r²SCAN+rVV10", "program": "dft", "energy_above_hull_meV_per_atom": 0, "magnetic_order": "none"}, "notes_on_the_results": {"notes": ["Holes, whose edge lies at the zone-boundary point k = (0.5, 0.5, 0.5): 100 mₑ at 4° from [1−10], 120 at 24° from a and 590 at 5° from the normal to the ab plane, with a harmonic mean of 150. Within the layers the mass runs from 110 mₑ at 3° from a to 300 at 3° from [01−1], with a harmonic mean of 170. Their density-of-states mass, with all bands and valleys, is 22.3 mₑ. At the edge's own wavevector, the next band lies 0.34 eV lower. Among the states within 0.1 eV of the edge, that vertical distance falls to about 0.21 eV."]}, "run_times": {"this_property": ["r²SCAN+rVV10 single point with band energies, 6 runs (49 atoms, 24 k-points): from 17 s (bands at 1 k-point) to 77 s (bands at 320 k-points) on 16 vCPUs (AMD EPYC), summing to 4.9 min.", "BoltzTraP2, band interpolation and Boltzmann transport (49 atoms, 7 bands, 428 irreducible k-points): 6 s on 4 vCPUs (AMD EPYC).", "Together these used 79 vCPU-minutes."]}}